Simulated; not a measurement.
{"formula": "Sr2SnS4", "space_group": "Pnma", "property": "band gap under pressure", "method": {"name": "r²SCAN+rVV10, from cells of slightly less and more volume with the shape and atoms relaxed, at 0 K", "program": "dft", "known_error": "In our tests of r²SCAN on nine mostly stiff crystals without moments, the gap's dE/d ln V was on average 1.0 eV from the measured one and its dE/dP 7 meV per GPa, though a soft crystal's error per GPa can be many times that."}, "notes": ["The slopes leave out spin–orbit coupling, which can change them.", "The remaining notes are on the crystal's structure and ground state.", "The gap in r²SCAN+rVV10 is typically 20 to 30% too narrow, by our tests."], "caution": "Some of these results are doubtful; see the notes after them.", "values": {"gap_slope_with_pressure_meV_per_GPa": 9.2, "gap_slope_with_log_volume_eV": -0.34, "least_direct_gap_slope_with_log_volume_eV": -0.34, "hydrostatic_bulk_modulus_GPa": 36.9}, "structure": {"cell": {"a": 14.446, "b": 8.673, "c": 6.719}, "sites": [["Sr", "4a", 0, 0, 0], ["Sr", "4c", 0.2249, 0.25, 0.4839], ["Sn", "4c", 0.4049, 0.25, 0.9131], ["S", "4c", 0.058, 0.25, 0.7305], ["S", "4c", 0.4072, 0.25, 0.2661], ["S", "8d", 0.1702, 0.5337, 0.2571]], "relaxed_in": "r²SCAN+rVV10", "starting_structure": "a guess, made by putting other elements into another crystal's structure, and relaxing or resizing it with learned potentials"}, "ground_state": {"method": "r²SCAN+rVV10", "program": "dft", "energy_above_hull_meV_per_atom": 22, "band_gap_eV": 2.88, "band_gap_with_spin_orbit_eV": 2.86, "magnetic_order": "none"}, "notes_on_the_results": {"notes": ["With 2% less and more volume (steps of 0.02 in ln V), and the shape and atoms relaxed, the pressure changes by +0.76 and −0.72 GPa, which is a bulk modulus of 36.9 GPa. Each 1% of volume changes a by 0.61%, b by 0.21% and c by 0.18%.", "The r²SCAN+rVV10 gap changes by +5 meV when squeezed and by −9 meV when stretched, so dE/d ln V is −0.34 eV and dE/dP is 9.2 meV per GPa. The two sides differ, so that slope is rough.", "The gap stays direct, so the least direct gap has nearly the same slope.", "A slope of under 1 eV in the volume is within the method's error, so even its sign is unsure."]}, "run_times": {"this_property": ["r²SCAN+rVV10 relaxation in a fixed cell, 8 runs (28 atoms, 48 k-points): from 28 s (3 steps) to 68 s (4 steps) on 16 vCPUs (Intel Xeon), summing to 5.2 min.", "r²SCAN+rVV10 single point with band energies, 3 runs (28 atoms, 12 k-points, bands at 34 k-points): 17 to 31 s each on 16 vCPUs, summing to 73 s.", "Together these used 1.7 vCPU-hours."]}}